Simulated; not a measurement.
{"material": "amorphous Sb₂₉Ge₈Se₅₃Te₁₀", "nominal_atomic_percent": {"Ge": 8.0, "Sb": 29.0, "Se": 53.0, "Te": 10.0}, "how_its_cells_were_made": "A learned potential (a NEP) cooled 6 melts of about 100 atoms (starting temperature 1200 K) at 0.7 K/ps, under 0.3 GPa, and another, PET-MAD, annealed them. VASP, in r²SCAN+rVV10 without spin, then relaxed each glass's atoms and volume at 0 K. The melts were cooled under a load, which was chosen to bring six trial glasses near their measured densities. So fast a quench leaves more disorder than a real glass has, and the composition may really crystallise or unmix.", "cell": "Number 5 of 6. One cell's values scatter about the glass's.", "atoms_in_the_cell": {"Ge": 8, "Sb": 28, "Se": 52, "Te": 10}, "structure": {"method": "A learned potential's quench, last relaxed in r²SCAN+rVV10 by our DFT code.", "cubic_cell_side_angstrom": 14.559, "positions_angstrom": {"Ge": [[7.29, 9.87, 8.49], [6.71, 11.82, 5.44], [11.68, 0.9, 3.52], [7.04, 13.61, 8.88], [7.29, 7.91, 0.8], [14.42, 8.81, 10.04], [7.44, 2.31, 11.14], [13.69, 8.43, 4.28]], "Sb": [[3.62, 3.54, 0.54], [12.29, 9.61, 7.18], [0.8, 6.53, 7.13], [7.86, 6.34, 7.46], [7.89, 14.04, 13.23], [9.69, 3.06, 7.01], [3.68, 11.5, 9.52], [3.7, 14.13, 6.4], [7.38, 4.26, 1.21], [7.48, 9.42, 12.11], [11.41, 13.06, 0.41], [12.01, 0.86, 12.01], [3.14, 7.02, 11.0], [14.12, 11.24, 12.96], [14.23, 13.24, 5.83], [3.22, 10.44, 13.26], [0.81, 5.48, 3.02], [10.04, 5.35, 10.25], [6.49, 11.3, 1.48], [2.2, 0.24, 1.13], [2.08, 3.79, 9.89], [14.53, 3.24, 0.05], [10.75, 11.91, 4.1], [1.29, 2.65, 6.01], [6.35, 0.59, 3.44], [0.05, 0.05, 9.46], [11.15, 4.19, 2.82], [6.02, 4.35, 4.92]], "Se": [[6.85, 7.13, 13.15], [0.84, 2.17, 2.3], [13.5, 14.26, 13.9], [2.15, 8.81, 9.28], [3.87, 5.49, 9.04], [8.67, 6.39, 2.0], [11.41, 12.08, 6.59], [10.91, 3.07, 9.41], [14.09, 2.17, 10.88], [11.24, 1.95, 1.41], [8.22, 13.67, 1.19], [13.26, 7.07, 8.95], [5.12, 5.24, 2.0], [2.08, 12.21, 7.65], [12.41, 2.85, 4.71], [12.29, 13.64, 10.2], [5.55, 10.4, 6.96], [1.02, 5.59, 11.4], [13.52, 6.16, 5.22], [13.01, 5.32, 1.44], [1.8, 14.27, 4.62], [1.38, 11.24, 0.3], [0.11, 9.68, 6.02], [8.26, 11.72, 9.65], [7.39, 13.84, 6.51], [7.07, 3.45, 7.25], [9.84, 14.48, 4.52], [1.95, 1.54, 13.48], [0.12, 4.1, 7.97], [6.75, 6.88, 5.23], [10.2, 12.94, 12.64], [1.61, 5.35, 0.26], [13.54, 0.85, 7.15], [11.47, 8.97, 3.95], [8.62, 1.98, 13.18], [13.3, 10.77, 9.35], [5.18, 12.06, 13.89], [4.51, 1.76, 4.73], [6.11, 8.48, 10.0], [9.15, 8.78, 7.66], [4.86, 13.96, 9.63], [4.94, 4.19, 12.93], [13.32, 13.73, 3.35], [10.19, 5.54, 6.56], [8.52, 0.78, 9.57], [7.55, 4.6, 10.59], [8.35, 10.67, 4.24], [2.8, 1.61, 7.84], [2.31, 12.27, 11.62], [8.0, 3.02, 3.46], [14.55, 8.64, 12.41], [12.41, 10.65, 0.32]], "Te": [[4.81, 12.44, 3.71], [4.87, 1.95, 11.61], [5.09, 0.81, 0.91], [11.0, 7.81, 13.59], [8.9, 9.92, 0.46], [2.86, 5.09, 5.35], [5.14, 8.79, 1.95], [0.98, 8.23, 2.48], [10.17, 8.79, 11.16], [11.01, 5.07, 12.92]]}}, "density": {"method": "The volume that VASP's r²SCAN+rVV10 gave after the learned potential's quench.", "known_error": "It was about 4% under the measured density in 32 chalcogenide glasses and films.", "g_per_cm3": 5.04}, "thermal_conductivity": {"method": "Calculated by the harmonic theory of Allen and Feldman, in r²SCAN+rVV10 without spin, by our plane-wave PAW DFT code. That relaxed the cell's atoms again at its volume, to 0.003 eV/Å, and found its force constants by perturbation theory, at 300 eV and Γ. They were interpolated to 4×4×4 wavevectors. The long-ranged forces of the Born charges are left out in this cell, where the filled and empty levels at that k-point, which may be a defect's, lie within 0.5 eV, and the levels there are smeared by 0.05 eV. A mode's diffusivity sums its couplings to the others by the heat flux, and we gave that sum's delta function a Gaussian's standard deviation of 0.34 meV, which is four spacings of the lower half of the modes. The modes have Bose–Einstein statistics, and the structure is frozen at every temperature. Anharmonicity, the long free paths of sound waves, any electrons' heat and a film's interfaces are left out.", "known_error": "It usually reads low, and it failed its check on changes. For about 35 chalcogenide glasses and films at room temperature, it gave a median of about 0.75 of the measured value, and 0.6 to 1.15 for eight in ten. Most bulk selenides read about 0.7, as did Ge₂Sb₂Te₅, the best-measured film, while one laboratory's films and two Te-rich glasses mostly read high. It followed the changes among bulk Ge–Ga–Se glasses, but among like tellurides it did worse than assuming none. Other temperatures are unchecked, and many such glasses soften or crystallise below 600 K.", "at_300_k_w_per_m_k": 0.143, "along_x_y_and_z_at_300_k_w_per_m_k": [0.133, 0.16, 0.135], "by_temperature_w_per_m_k": {"100 K": 0.131, "150 K": 0.138, "200 K": 0.141, "250 K": 0.142, "300 K": 0.143, "400 K": 0.144, "500 K": 0.144, "600 K": 0.144}}, "run_times": ["r²SCAN+rVV10 relaxation, perturbation theory and Allen–Feldman sums in our DFT code (98 atoms): 894 s on 16 vCPUs (AMD EPYC)."]}